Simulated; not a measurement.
{"formula": "Sc6Fe2Te", "space_group": "Immm", "property": "magnetic ground state among collinear orders", "method": {"name": "r²SCAN", "program": "dft", "known_error": "On metals of V to Ni other than oxides and halides in our tests, it told rightly whether a magnet has a net moment or is an antiferromagnet in 82 of 96, made strong magnets' net moments 14% too large on average, and gave moments to 13 of 22 that have no magnetic order. Its competing phases and elements may have used any of our builds. Put on one zero, their energies agreed within 0.13 meV per atom in nine of ten, but about one magnetic run in fifty ended in another state."}, "notes": ["The moments are spins alone, and a site's is that within a sphere whose radius is about 0.4 of its atom's shortest bond.", "A label such as Sc1 counts that element's sites, in the structure's order.", "The values with spin–orbit coupling rest on a further run, with no atom moved and the spins started along c. All the others leave it out.", "Moments that are too large can reverse the polarisation's sign, as they do in iron.", "In our tests r²SCAN made most magnetic metals' net moments too large, a few by over half. A weak moment can be several times too large, and even a large one may not be real."], "caution": "Some of these results are doubtful; see the notes after them.", "structure": {"cell": {"a": 8.897, "b": 9.06, "c": 9.431}, "sites": [["Sc", "8l", 0, 0.1987, 0.1844], ["Sc", "8m", 0.2828, 0, 0.24], ["Sc", "8n", 0.3153, 0.2802, 0], ["Fe", "4e", 0.1261, 0, 0], ["Fe", "4i", 0, 0, 0.3862], ["Te", "2b", 0, 0.5, 0.5], ["Te", "2d", 0.5, 0, 0.5]], "relaxed_in": "r²SCAN", "starting_structure": "a calculated one from the Alexandria database"}, "values": {"magnetic_order": "ferromagnetic", "kind_of_order_is_decided_in_this_method": true, "net_moment_μB_per_formula_unit": 1.13, "magnetisation_T": 0.07, "site_moments_μB": {"Sc1": -0.27, "Sc2": -0.27, "Sc3": -0.28, "Fe1": 2.24, "Fe2": 1.96}, "spin_polarisation_at_fermi_level_percent": -17, "with_spin_orbit": {"sizes_of_spin_moments_μB": {"Sc": 0.27, "Fe": {"from": 1.96, "to": 2.24}}, "net_spin_moment_μB_per_formula_unit": 1.09}, "without_it_on_the_same_k_points": {"sizes_of_spin_moments_μB": {"Sc": 0.27, "Fe": {"from": 1.97, "to": 2.24}}, "net_spin_moment_μB_per_formula_unit": 1.09}, "list_of_orders": [{"order": "parallel spins", "energy_meV_per_magnetic_atom": 0}, {"order": "spins opposed in none of the Fe1–Fe1 pairs at 2.24 Å, none of the Fe1–Fe2 pairs at 3.81 Å, half at 5.72 Å and none of the Fe1–Fe1 pairs at 6.65 Å", "energy_meV_per_magnetic_atom": 10.7}, {"order": "spins opposed in none of the Fe1–Fe1 pairs at 2.24 Å, none of the Fe1–Fe2 pairs at 3.81 Å, half at 5.72 Å and all of the Fe1–Fe1 pairs at 6.65 Å", "energy_meV_per_magnetic_atom": 16.0}]}, "ground_state": {"method": "r²SCAN", "program": "dft", "energy_above_hull_meV_per_atom": 123}, "notes_on_the_results": {"notes": ["By their coarse meshes of k-points, the list's energies can be several meV off.", "The polarisation is averaged over about 0.1 eV, and is negative since it favours the minority spin.", "The pairs that Te bridges at over 140° are Sc–Te–Sc at 5.95 to 6.88 Å (180°), all parallel; and Fe–Te–Fe at 6.65 Å (180°), all parallel. The opposed moments on Sc are too small to count in the order's name, and over 0.5 μB they would make it ferrimagnetic.", "This is the lowest state found from 25 collinear starts. The list's distances and energies, per Fe, are from rougher runs with fewer k-points, on the structure relaxed from parallel spins. With the two compared states relaxed and with the full k-points, the best other state of short period (spins opposed in none of the Fe1–Fe1 pairs at 2.24 Å, none of Fe1–Fe2 at 3.81 Å, half at 5.72 Å and all of Fe1–Fe1 at 6.65 Å) lies 14.4 meV per Fe higher. An order that turns over less often, as with two layers up and two down, or unevenly, as with one spin in four, lies closer to parallel spins, at +9.2 meV per Fe with the full k-points, but isn't counted as the best other state. The list leaves out further states, from +30 up."]}}